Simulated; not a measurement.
{"formula": "Pb2CdI6", "space_group": "P-31m", "property": "relaxed structure and formation energy", "method": {"name": "r²SCAN+rVV10", "program": "dft", "known_error": "On layered crystals in our tests, it missed measured formation enthalpies by 0.08 eV per atom and volumes by 1.9% on average. Its competing phases and elements may have used any of our builds. Put on one zero, their energies agreed within 0.13 meV per atom in nine of ten, but about one magnetic run in fifty ended in another state."}, "notes": ["A learned potential took the relaxation's first steps, and DFT finished it. No distortion of lower symmetry was looked for, except any that an order of spins or orbitals brings, so the crystal may be unstable against one.", "The values with spin–orbit coupling rest on a further run, with no atom moved. All the others leave it out. In our tests on four compounds of Pb, formation energies lay 0.12 eV per atom below measured enthalpies on average without the coupling, and 0.03 below with it.", "The hull is built from a list of measured and predicted phases of these elements, in the same method. Most of those were relaxed by a learned potential and then loosely by DFT, which in a few left the potential's cell as it was.", "Without spin–orbit coupling, which lowers free atoms of Tl, Pb, Bi and Po, the cohesive energy is too high.", "The formation energy is relative to fcc Pb, hcp Cd and solid I₂.", "Our list of phases has no other structure of this formula, so none was compared.", "Without spin–orbit coupling, the gap in r²SCAN+rVV10 of a halide of Tl or Pb is typically about 10% too narrow.", "With spin–orbit coupling a gap in r²SCAN+rVV10 is usually too narrow, so it needn't be nearer the real one than the gap without."], "values": {"formation_energy_eV_per_atom": -0.714, "energy_above_hull_meV_per_atom": 11, "cohesive_energy_eV_per_atom": 2.52, "band_gap_eV": 2.57, "gap_is_direct": false, "least_direct_gap_eV": 2.92, "density_g_per_cm3": 5.85, "volume_Å3_per_atom": 40.6, "magnetic_order": "none", "formation_energy_with_spin_orbit_eV_per_atom": -0.651, "band_gap_with_spin_orbit_eV": 2.19, "least_direct_gap_with_spin_orbit_eV": 2.19, "dimensions_of_bonding": 2, "is_polar": false, "nearest_neighbours_Å": {"Cd–I": 3.02, "Pb–I": 3.22}, "neighbours": {"Pb": "6 I at 3.22 Å [PbI₆ octahedron, angles 85 to 92°]", "Cd": "6 I at 3.02 Å [CdI₆ octahedron]", "I": "1 Cd at 3.02 Å and 2 Pb at 3.22 Å"}, "lowest_mixture_of_other_formulas": [{"formula": "PbI2", "space_group": "P6_3mc", "share_of_atoms": 0.667, "formation_energy_eV_per_atom": -0.732, "structure_is_from": "the Materials Project"}, {"formula": "CdI2", "space_group": "P6_3mc", "share_of_atoms": 0.333, "formation_energy_eV_per_atom": -0.71, "structure_is_from": "the Materials Project"}], "energy_above_that_mixture_meV_per_atom": 11}, "structure": {"cell": {"a": 7.752, "c": 7.023}, "sites": [["Pb", "2c", "1/3", "2/3", 0], ["Cd", "1a", 0, 0, 0], ["I", "6k", 0.3127, 0, 0.2576]], "relaxed_in": "r²SCAN+rVV10", "before_relaxation": {"source": "a calculated one, made by putting other elements into a structure from the Materials Project or the Crystallography Open Database and relaxing it with the learned potential PET-OMat", "space_group": "P-31m", "cell": {"a": 7.964, "c": 7.486}, "sites": [["Pb", "2c", "1/3", "2/3", 0], ["Cd", "1a", 0, 0, 0], ["I", "6k", 0.3119, 0, 0.2377]]}}, "notes_on_the_results": {"notes": ["Through its 6 I, Pb shares edges with 3 Pb and 3 Cd. Through its 6 I, Cd shares edges with 6 Pb.", "The strongest bonds, judged by their lengths, form layers, and the shortest contact between those is I–I at 4.18 Å.", "No moments survive from a start with parallel spins.", "The band gap is indirect, from A to a point near k = (0.66, −0.33, 0.36). The least direct gap lies at a point near k = (0.4, 0.2, 0.24). Here k is in the reciprocal axes of the conventional cell."]}, "run_times": {"relaxation_and_ground_state": ["r²SCAN+rVV10 single point (9 atoms, 36 k-points, spin-polarised): 8 s on 4 vCPUs (AMD EPYC 9R45).", "r²SCAN+rVV10 relaxation, 2 runs (9 atoms): 11 s (150 k-points, 2 steps) and 26 s (36 k-points, 6 steps) on 4 vCPUs.", "r²SCAN+rVV10 single point with band energies, 5 runs (9 atoms, 36 k-points): from 14 s (bands at 31 k-points) to 33 s (bands at 37 k-points) on 4 vCPUs, summing to 1.8 min.", "r²SCAN+rVV10 single point (9 atoms, 3×3×3 k-mesh): 4 s on 4 vCPUs (Intel Xeon 6975P-C).", "r²SCAN+rVV10+SOC single point with band energies (9 atoms, 3×3×3 k-mesh, bands at 11 k-points): 32 s on 4 vCPUs (Intel Xeon 6975P-C).", "r²SCAN+rVV10+SOC single point with band energies (9 atoms, 3×3×3 k-mesh, with a search for the band edges over many further k-points): 8 s on 16 vCPUs (AMD EPYC).", "Together these used 15 vCPU-minutes."]}}